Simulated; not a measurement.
{"formula": "MgBeSn2As4", "space_group": "I-4", "property": "point defect", "of": {"defect": "Sn on Mg's site"}, "method": {"name": "HSE06 supercell at one k-point, with the atoms held where r²SCAN+rVV10 left them after a search in PBEsol, and corrected for its size", "program": "VASP 6.6.1, with our DFT code for the band gap and the permittivities, our DFT code for the step to the valence-band top, and pydefect 0.10.1 for the correction", "known_error": "This sort of defect wasn't checked systematically, but donors' levels deeper than 0.1 eV were 0.3 eV from measured ones on average, and anion vacancies' 0.5 eV. Any check of this hybrid's levels against measurement, here or in the notes, used r²SCAN's step from the supercell's highest filled level to the valence-band top. None was repeated with the hybrid's own step, which is used here. That step is calculated in our DFT code, and is taken to be the same in VASP."}, "notes": ["Charges from +2 to 0 were calculated, in a supercell of 48 atoms whose images lie 10.9 Å apart. There, at one mean-value k-point, away from Γ, VASP relaxed nine defect structures with PBEsol, and then, with r²SCAN+rVV10, the best at each charge that the defect held. A relaxation stops, often at its first step in the second functional, once it is predicted to gain under 4 meV more in the first or 8 meV in the second, and that gain is counted. One that runs out of steps may have up to 50 meV left. The size correction (after Kumagai and Oba) uses a static permittivity of 13.0 to 13.3 by axis.", "Only the nearest neighbours are listed, so longer bonds may be left out.", "The remaining notes are on the crystal's structure and ground state.", "With spin–orbit coupling a gap in r²SCAN+rVV10 is usually too narrow, so it needn't be nearer the real one than the gap without."], "caution": "Some of these results are doubtful; see the notes after them.", "structure": {"cell": {"a": 5.787, "c": 11.729}, "sites": [["Mg", "2a", 0, 0, 0], ["Be", "2c", 0, 0.5, 0.25], ["Sn", "2b", 0, 0, 0.5], ["Sn", "2d", 0, 0.5, 0.75], ["As", "8g", 0.2217, 0.273, 0.1341]], "relaxed_in": "r²SCAN+rVV10", "starting_structure": "a calculated one from the Open Quantum Materials Database"}, "values": {"host_band_gap_eV": 1.27, "stable_charges": [2, 1, 0], "further_charges_may_be_stable": true, "transition_levels": [{"charges": "+2/+1", "above_valence_band_eV": null, "below_conduction_band_eV": null}, {"charges": "+1/0", "above_valence_band_eV": null, "below_conduction_band_eV": null}]}, "ground_state": {"method": "r²SCAN+rVV10", "program": "our DFT code", "energy_above_hull_meV_per_atom": 23, "magnetic_order": "none"}, "notes_on_the_results": {"notes": ["VASP then ran HSE06 on three of the defect's structures and on the perfect cell, with the atoms held. Those are the states that were stable in r²SCAN or might become so, and the hybrid hasn't tested any other charge. The valence-band top is the perfect cell's highest level, moved by HSE06's own step from its k-point to the true top, and the gap of 1.3 eV is HSE06's by our DFT code. These values leave out spin–orbit coupling, which narrows the ground state's gap by 0.10 eV. The step from the perfect cell's highest filled level to the valence-band top is 0.43 eV, by two HSE06 runs in our DFT code on r²SCAN+rVV10's structures: the perfect supercell at its one k-point, and the crystal's own cell on a k-mesh. Having only one k-point shifts that level, usually downwards through the exact exchange, and counting the step from it cancels that error.", "A carrier is widely spread in the hybrid. In so small a cell its exchange with itself and the size correction then make its level too deep, so that isn't settled.", "As the Fermi level rises through the gap, the defect's charge goes from +2 to +1, then 0. (+2/+1) isn't settled, and came out 1.06 eV above the valence-band top and 0.20 eV below the conduction-band bottom. (+1/0) isn't settled, and came out 1.23 eV above the valence-band top and 0.04 eV below the conduction-band bottom. No negative state was found to be stable in the gap.", "Counting from the valence-band top, the study from r²SCAN+rVV10's energies, in the same gap, has (+2/+1) at 1.12 eV; (+1/0) not settled.", "At a charge of +2, it has 4 As at 2.63 Å, where Mg had 4 As at 2.57 Å. At a charge of +1, with one unpaired electron and 40% of the atoms' spin on two Sn and two As, it has 4 As at 2.63 Å, where Mg had 4 As at 2.57 Å. At a charge of 0, it has 4 As at 2.63 Å, where Mg had 4 As at 2.57 Å.", "At a charge of +1 and 0 a carrier has a wide orbital, which in so small a cell gains up to 0.11 eV too much by exchange with itself, so it may be bound that much less.", "No run was made at a negative charge, since the search stops where PBEsol shows no level of the defect's own for more electrons, so such a state isn't ruled out.", "The remaining notes are on the crystal's structure and ground state.", "At its size, the gap in r²SCAN+rVV10 is typically 20 to 40% too narrow, by our tests, and can be under half the real one."]}, "run_times": {"this_property": ["Our DFT code, r²SCAN single point, 2 runs (8 atoms): 7 s (200 k-points) and 8 s (4×4×4 k-mesh) on 4 vCPUs.", "Our DFT code, r²SCAN single point with band energies, 2 runs (8 atoms, 128 k-points): 10 s (bands at 8 k-points) and 16 s (bands at 97 k-points) on 4 vCPUs.", "Our DFT code, HSE06 single point with band energies (8 atoms, 75 k-points, bands at 2 k-points): 49 s on 16 vCPUs (AMD EPYC).", "Our DFT code, r²SCAN single point with band energies (8 atoms, 5×5×5 k-mesh, bands at 4 k-points): 8 s on 4 vCPUs (Intel Xeon 6975P-C).", "Our DFT code, r²SCAN DFPT Γ-point phonons, permittivity and Born charges with their ground state (8 atoms, 128 k-points, 9×9×9 k-mesh for the density and further k-points of its own for the field's response): 9.2 min on 4 vCPUs (Intel Xeon Platinum 8259CL).", "pydefect, finite-size charge corrections, 13 runs: 2 to 3 s each on 4 vCPUs (AMD EPYC), summing to 34 s.", "Our DFT code, HSE06 single point of the perfect supercell for the step to the valence-band top (48 atoms, 1 k-point): 26 s on 16 vCPUs (Intel Xeon).", "Our DFT code, HSE06 single point with band edges for the step to the valence-band top (8 atoms, 125 k-points): 23 s on 16 vCPUs (Intel Xeon).", "Its runs, timed or not, include those on the perfect crystal, and the semilocal search for the defect's structures."]}}